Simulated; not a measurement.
{"formula": "Zr2TaAu", "space_group": "Pmmm", "property": "optical response and colour of a metal", "method": {"name": "r²SCAN", "program": "dft", "known_error": "In our tests on 21 metals, its reflectance near 633 nm missed the measured one by 4 percentage points in the median, but by 19 to 28 in copper, TiN and AuAl₂, and in an earlier test by 38 in VN."}, "notes": ["The spectrum is that of independent particles, without local fields or spin–orbit coupling. The free electrons' damping isn't calculated, but taken as 0.1 eV. The transitions between bands are smeared by 0.1 eV, and their lifetimes, which would smooth peaks and dips, are left out.", "A reflectance is a flat surface's at normal incidence, and the colour is that of its mirror reflection in daylight. They and ε are means over polarisations. The film is free-standing and has that mean ε, and the sunlight is AM1.5G. The sphere is far smaller than the wavelength, and a value for a range is a mean over photon energy.", "r²SCAN puts the filled d bands of Au too high, so any transitions from them begin too low, in a true metal by some tenths of an eV.", "The lowest plasmon is taken as the first energy at which ε₁ rises through zero with an ε₂ under 2, or under 5 if that zero is sharp. The strongest peak of energy loss can lie far higher. Over 8 eV ε₁ often grazes zero, so the plasmon can be many eV wide, and another zero could have counted. Its energy hasn't been tested against measurement."], "structure": {"cell": {"a": 3.243, "b": 3.561, "c": 6.95}, "sites": [["Zr", "2q", 0, 0, 0.2467], ["Ta", "1f", 0.5, 0.5, 0], ["Au", "1h", 0.5, 0.5, 0.5]], "relaxed_in": "r²SCAN", "starting_structure": "a calculated one from the Alexandria database"}, "values": {"unscreened_plasma_energy_of_free_electrons_eV": 4.85, "least_unscreened_plasma_energy_over_polarisations_eV": 4.34, "polarisation_of_plasmon_and_onset": "along a", "lowest_plasmon_eV": 16.47, "interband_onset_eV": null, "reflectance_percent": {"450 nm": 52, "550 nm": 59, "633 nm": 61, "650 nm": 61}, "permittivity_at_633_nm": {"ε1": -5.3, "ε2": 25}, "interband_ε2": {"0.5 eV": 65, "0.75 eV": 53, "1 eV": 41, "1.25 eV": 32, "1.5 eV": 26, "2 eV": 24, "3 eV": 12, "5 eV": 11}, "plasmonic_quality_−ε1/ε2_at_633_nm": 0.21, "colour_CIELAB": {"L*": 81, "a*": 0, "b*": 6, "C*": 6}, "sunlight_absorbed_by_an_opaque_piece_percent": 38, "daylight_through_a_10_nm_film_percent": 22, "width_of_hyperbolic_range_eV": 0.0, "absorption_of_a_small_sphere_in_water_um2_per_um3": {"400 to 700 nm": 16, "700 to 1350 nm": 4.6}, "mean_interband_ε2_from_800_to_2500_nm": 41}, "ground_state": {"method": "r²SCAN", "program": "dft", "energy_above_hull_meV_per_atom": 87, "magnetic_order": "none"}, "notes_on_the_results": {"notes": ["The free electrons' plasma energy is 4.85 eV (5.6 along a, 4.4 along b and 4.3 along c). The plasmon is given for light polarised along a, where the crystal conducts best. That polarisation's ε₁ first rises through zero at 3.95 eV, but with an ε₂ of 11 that is too damped to count as a plasmon. The lowest zero that is sharp, or has little loss, is the plasmon at 16.47 eV.", "For light polarised along a, the ε₂ of the transitions between bands is already over 1 at 0.3 eV, the lowest energy that is looked at, so no onset is given. A clear window, in which it stays under 1 just above the plasmon, is looked for only where the plasmon lies under 5 eV.", "The absorption of a small sphere of it in water has no strong, clear peak between 0.5 and 5 eV, but rises to 49 μm² per μm³ by 5 eV. The sphere's plasmon needs ε₁ near −3.5 and a small ε₂.", "From 2.75 eV to 3.94 eV, ε₁ is negative for one polarisation and positive for another, and that is the widest of several such stretches. But to count as hyperbolic it has to be larger in size than ε₂ in both, and no such range is 0.05 eV wide. Within that stretch it comes nearest at 3.25 eV, where ε is −1.3 + 11i along a, 1.3 + 9.9i along b and 0.28 + 14i along c."]}, "run_times": {"this_property": ["r²SCAN single point with independent-particle optics (4 atoms, 720 k-points, 360-point k-mesh for the optics, 69 bands, k·p interpolation between the k-points): 39 s on 4 vCPUs (AMD EPYC)."]}}